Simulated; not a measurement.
{"formula": "Sn", "space_group": "Fd-3m", "property": "dilute substitutional solute", "of": {"solute": "Zr"}, "method": {"name": "r²SCAN supercell, relaxed in a fixed cell and corrected for its strain", "program": "dft", "known_error": "In pure non-magnetic metals, plain r²SCAN missed 22 measured heats of solution by 0.13 eV on average and up to 0.5, 32 changes of volume by 0.6 Å³ and up to 3.8, with transition metals' the worst, and 18 bindings with a vacancy by 0.07 eV and up to 0.2, and all three heats at saturation were 0.3 to 0.7 eV too high."}, "notes": ["One atom of Zr took the place of one of Sn in a supercell of 54 atoms that repeats every 13.9 Å, and the atoms were relaxed in the fixed cell.", "No site between the atoms was calculated. Each relaxation kept its starting symmetry, so a lower form with less would have been missed. Zero-point motion and the entropy of vibrations are left out.", "The values leave out spin–orbit coupling."], "caution": "Some of these results are doubtful; see the notes after them.", "values": {"replaces": "Sn", "heat_of_solution_from_its_element_eV": 1.63, "heat_of_solution_at_saturation_eV": 2.93, "change_of_volume_Å3_per_solute_atom": 5.0, "strongest_binding_with_a_neighbouring_vacancy_eV": null}, "structure": {"origin_choice": 2, "cell": {"a": 6.566}, "sites": [["Sn", "8a", 0.125, 0.125, 0.125]], "relaxed_in": "r²SCAN", "starting_structure": "a measured one from the Crystallography Open Database"}, "ground_state": {"method": "r²SCAN", "program": "dft", "energy_above_hull_meV_per_atom": 0, "magnetic_order": "none"}, "notes_on_the_results": {"notes": ["With a vacancy of Sn at 2.84 Å, a check fails. The electrons or holes that it frees crowd the bands of so small a supercell, which can make its energy far too high. So any figure below for the binding energy is only as calculated, and doesn't count as a value.", "Its heat of solution is 1.63 eV, counted from ω-Zr (space group P6/mmm, lower in r²SCAN than its usual form). At saturation the heat is 2.93 eV, with a chemical potential, counted from the element at 0 K, of −1.30 eV for Zr, in equilibrium with solid ZrSn₂ from the Materials Project. The higher that is, the less dissolves.", "Relaxing moves the nearest atoms: 4 Sn by 0.02 Å outwards on average. By the cell's stress and the host's bulk modulus, each atom of Zr would swell the crystal by 5.0 Å³, or 14% of a mean atom's volume. The Zr has next to no moment.", "Its binding energy with a vacancy of Sn at 2.84 Å is 1.47 eV, so they attract. There the Zr moves 1.41 Å towards the empty site, which is 50% of the way. That is counted from the solute and the vacancy in cells of their own, with every cell corrected for its strain.", "Only the neutral solute was calculated. The host's bands only touch or overlap slightly, so the real crystal may have a gap, and a charged solute may then cost less.", "The remaining notes are on the crystal's structure and ground state.", "The ground state's bands, in r²SCAN, touch or overlap only slightly, and that functional can close a real gap."]}, "run_times": {"this_property": ["Choice of a supercell: 7 s on 16 vCPUs (Intel Xeon).", "r²SCAN single point, 3 runs (2 atoms, 15×15×15 k-mesh): 4 to 6 s each on 4 vCPUs (AMD EPYC), summing to 15 s.", "r²SCAN single point, 5 runs: from 36 s (54 atoms, 2×2×2 k-mesh, spin-polarised) to 3.2 min (53 atoms, 5×5×5 k-mesh) on 16 vCPUs, summing to 6.8 min.", "r²SCAN relaxation in a fixed cell, 6 runs (2×2×2 k-mesh): from 20 s (54 atoms, 4 steps) to 54 s (53 atoms, 10 steps) on 16 vCPUs (AMD EPYC), summing to 3.1 min.", "Together these used 2.7 vCPU-hours.", "Its runs, timed or not, include those on the perfect crystal, but not any shared ones behind its elements' energies and its competing phases."]}}